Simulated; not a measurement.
{"formula": "K3BiO3", "space_group": "I-43m", "property": "infrared spectrum", "method": {"name": "r²SCAN, from the harmonic vibrations at Γ and the Born charges", "program": "dft", "known_error": "In our tests of r²SCAN on 200 measured infrared and Raman lines of 41 crystals, half of the frequencies were within 1.6% and nine in ten within 7%, soft ones worst, but no intensity was compared with a measurement."}, "notes": ["By symmetry, the optical modes are 5A1 + 7E, seen in Raman spectra alone; 11T2, seen in both Raman and infrared spectra; and 2A2 + 9T1, seen in neither.", "Only a few kinds of bond are examined in naming a mode's motion, so it may also stretch others.", "The lines are at their harmonic, transverse frequencies. Stability away from Γ wasn't calculated. Intensities are areas, averaged over directions and for a mole of the formula as it's written. A relative one has the largest as 100, and is null where symmetry forbids the line. Only the main shares of the kinetic energy are given.", "The values leave out spin–orbit coupling.", "The remaining notes are on the crystal's structure and ground state.", "With spin–orbit coupling a gap in r²SCAN is usually too narrow, so it needn't be nearer the real one than the gap without."], "caution": "The crystal's structure or ground state is in some doubt; see the notes after the results.", "structure": {"cell": {"a": 10.69}, "sites": [["K", "24g", 0.1217, 0.1217, 0.3944], ["Bi", "8c", 0.3522, 0.3522, 0.3522], ["O", "24g", 0.1321, 0.1321, 0.6592]], "relaxed_in": "r²SCAN", "starting_structure": "a calculated one from the Materials Project"}, "values": {"infrared_active_lines": 11, "strongest_line_cm-1": 494, "its_intensity_km_per_mol": 1231, "total_intensity_km_per_mol": 2348, "highest_polar_longitudinal_frequency_cm-1": 578, "lines": [{"frequency_cm-1": 50, "symmetry": "E", "relative_intensity": null, "raman_active": true, "kinetic_energy": "Bi 83%", "motion": "shifts BiO₃ groups"}, {"frequency_cm-1": 56, "symmetry": "T1", "relative_intensity": null, "raman_active": false, "kinetic_energy": "Bi 84%", "motion": "shifts BiO₃ groups"}, {"frequency_cm-1": 58, "symmetry": "T2", "relative_intensity": 0, "raman_active": true, "kinetic_energy": "Bi 76%", "motion": "shifts BiO₃ groups"}, {"frequency_cm-1": 63, "symmetry": "A1", "relative_intensity": null, "raman_active": true, "kinetic_energy": "Bi 80%", "motion": "shifts BiO₃ groups"}, {"frequency_cm-1": 82, "symmetry": "T1", "relative_intensity": null, "raman_active": false, "kinetic_energy": "K 98%"}, {"frequency_cm-1": 85, "symmetry": "T2", "relative_intensity": 5, "raman_active": true, "kinetic_energy": "K 84%"}, {"frequency_cm-1": 99, "symmetry": "E", "relative_intensity": null, "raman_active": true, "kinetic_energy": "K 97%"}, {"frequency_cm-1": 108, "symmetry": "T2", "relative_intensity": 2, "raman_active": true, "kinetic_energy": "K 79%"}, {"frequency_cm-1": 109, "symmetry": "T1", "relative_intensity": null, "raman_active": false, "kinetic_energy": "K 84%"}, {"frequency_cm-1": 116, "symmetry": "A1", "relative_intensity": null, "raman_active": true, "kinetic_energy": "K 98%"}, {"frequency_cm-1": 116, "symmetry": "A2", "relative_intensity": null, "raman_active": false, "kinetic_energy": "K 97%"}, {"frequency_cm-1": 116, "symmetry": "T2", "relative_intensity": 2, "raman_active": true, "kinetic_energy": "K 87%"}, {"frequency_cm-1": 141, "symmetry": "T1", "relative_intensity": null, "raman_active": false, "kinetic_energy": "K 91%"}, {"frequency_cm-1": 147, "symmetry": "T2", "relative_intensity": 4, "raman_active": true, "kinetic_energy": "K 85%"}, {"frequency_cm-1": 158, "symmetry": "E", "relative_intensity": null, "raman_active": true, "kinetic_energy": "K 85%"}, {"frequency_cm-1": 162, "symmetry": "T1", "relative_intensity": null, "raman_active": false, "kinetic_energy": "K 97%"}, {"frequency_cm-1": 180, "symmetry": "E", "relative_intensity": null, "raman_active": true, "kinetic_energy": "K 91%"}, {"frequency_cm-1": 183, "symmetry": "T1", "relative_intensity": null, "raman_active": false, "kinetic_energy": "O 96%", "motion": "turns BiO₃ groups"}, {"frequency_cm-1": 184, "symmetry": "T2", "relative_intensity": 2, "raman_active": true, "kinetic_energy": "K 93%"}, {"frequency_cm-1": 186, "symmetry": "A1", "relative_intensity": null, "raman_active": true, "kinetic_energy": "K 92%"}, {"frequency_cm-1": 209, "symmetry": "A2", "relative_intensity": null, "raman_active": false, "kinetic_energy": "O 97%", "motion": "turns BiO₃ groups"}, {"frequency_cm-1": 213, "symmetry": "T2", "relative_intensity": 25, "raman_active": true, "kinetic_energy": "O 80%, K 19%", "motion": "turns BiO₃ groups"}, {"frequency_cm-1": 224, "symmetry": "E", "relative_intensity": null, "raman_active": true, "kinetic_energy": "O 85%", "motion": "turns BiO₃ groups"}, {"frequency_cm-1": 225, "symmetry": "T1", "relative_intensity": null, "raman_active": false, "kinetic_energy": "O 84%, K 16%", "motion": "turns BiO₃ groups"}, {"frequency_cm-1": 282, "symmetry": "T2", "relative_intensity": 33, "raman_active": true, "kinetic_energy": "O 91%", "motion": "bends BiO₃ groups"}, {"frequency_cm-1": 290, "symmetry": "A1", "relative_intensity": null, "raman_active": true, "kinetic_energy": "O 92%", "motion": "bends BiO₃ groups"}, {"frequency_cm-1": 306, "symmetry": "E", "relative_intensity": null, "raman_active": true, "kinetic_energy": "O 92%", "motion": "bends BiO₃ groups"}, {"frequency_cm-1": 312, "symmetry": "T1", "relative_intensity": null, "raman_active": false, "kinetic_energy": "O 97%", "motion": "bends BiO₃ groups"}, {"frequency_cm-1": 315, "symmetry": "T2", "relative_intensity": 4, "raman_active": true, "kinetic_energy": "O 95%", "motion": "bends BiO₃ groups"}, {"frequency_cm-1": 494, "symmetry": "T2", "relative_intensity": 100, "raman_active": true, "kinetic_energy": "O 92%", "motion": "stretches Bi–O antisymmetrically"}, {"frequency_cm-1": 509, "symmetry": "T1", "relative_intensity": null, "raman_active": false, "kinetic_energy": "O 92%", "motion": "stretches Bi–O antisymmetrically"}, {"frequency_cm-1": 510, "symmetry": "E", "relative_intensity": null, "raman_active": true, "kinetic_energy": "O 92%", "motion": "stretches Bi–O antisymmetrically"}, {"frequency_cm-1": 564, "symmetry": "T2", "relative_intensity": 14, "raman_active": true, "kinetic_energy": "O 95%", "motion": "stretches Bi–O symmetrically"}, {"frequency_cm-1": 586, "symmetry": "A1", "relative_intensity": null, "raman_active": true, "kinetic_energy": "O 95%", "motion": "stretches Bi–O symmetrically"}]}, "ground_state": {"method": "r²SCAN", "program": "dft", "energy_above_hull_meV_per_atom": 0, "magnetic_order": "none"}, "notes_on_the_results": {"notes": ["The Born charges, as means over directions and each element's atoms, are 1.16 for K, 1.86 for Bi and −1.78 for O. A line's dipole needn't follow from the mean Born charges, since their principal values run from 1.41 to 2.09 for Bi and from −2.72 to −1.32 for O. A flat surface's strongest phonon polariton, at which the permittivity is −1, lies at 527 cm⁻¹.", "The remaining notes are on the crystal's structure and ground state.", "Learned potentials relaxed some other structures of this formula and put them higher, and DFT didn't calculate them, so one may still be lower.", "Without spin–orbit coupling, a wide gap in r²SCAN of an oxide of Bi is typically within about 10% of the measured edge of absorption."]}, "run_times": {"this_property": ["r²SCAN DFPT Γ-point phonons, permittivity and Born charges with their ground state (28 atoms, 3×3×3 k-mesh, further k-points of its own for the field's response): 72 s on 16 vCPUs (AMD EPYC)."]}}